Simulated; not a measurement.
{"formula": "KGaS2", "space_group": "C2/c", "property": "electronic permittivity and Born charges", "method": {"name": "HSE06 perturbation theory, with the ions held, on the structure from r²SCAN", "program": "dft", "known_error": "In our tests of HSE06 on 19 crystals without moments, the electronic permittivity was typically 2% from the measured one, and at worst 35% too low."}, "notes": ["The indices and the reflectance, at normal incidence, hold well below the gap and above the vibrations, and the polarisability is by Clausius and Mossotti's relation. A single permittivity is a mean over directions, and the single index and the reflectance follow from the mean electronic permittivity. The principal indices are listed lowest first, and the birefringence is their spread.", "Tensors have x along a and y in the plane of a and b, and a Born tensor is that of the atom at its site's listed position, with a row for each direction of the field. An element's sites are numbered in the structure's order.", "The structure's stability wasn't tested in HSE06.", "The remaining notes are on the crystal's structure and ground state.", "The gap in r²SCAN is typically 20 to 30% too narrow, by our tests."], "caution": "Some of these results are doubtful; see the notes after them.", "values": {"electronic_permittivity": 3.9, "refractive_index": 1.97, "principal_refractive_indices": [1.914, 2.003, 2.003], "birefringence": 0.089, "reflectance_below_the_gap": 0.107, "electronic_polarisability_Å3_per_formula_unit": 11.7, "electronic_permittivity_tensor": [[4.01, 0, 0], [0, 4.01, 0], [0, 0, 3.66]], "born_charges_e": [{"site": "K1", "mean": 1.33, "tensor": [[1.28, 0.05, 0], [0.05, 1.28, 0], [0, 0, 1.43]]}, {"site": "K2", "mean": 1.23, "tensor": [[1.14, -0.19, 0], [-0.19, 1.14, 0], [0, 0, 1.41]]}, {"site": "Ga1", "mean": 2.37, "tensor": [[2.58, -0.31, -0.31], [-0.31, 2.58, 0.31], [0.06, -0.06, 1.95]]}, {"site": "Ga2", "mean": 2.37, "tensor": [[2.58, 0.31, 0.3], [0.31, 2.58, 0.3], [-0.06, -0.06, 1.95]]}, {"site": "S1", "mean": -1.74, "tensor": [[-1.84, 0, -0.66], [0, -1.82, 0], [-0.35, 0, -1.58]]}, {"site": "S2", "mean": -1.75, "tensor": [[-1.84, 0, 0.66], [0, -1.82, 0], [0.35, 0, -1.58]]}, {"site": "S3", "mean": -1.82, "tensor": [[-1.83, -0.72, 0], [-0.72, -1.83, 0], [0.01, 0, -1.81]]}, {"site": "S4", "mean": -1.99, "tensor": [[-2.1, 0.94, 0], [0.94, -2.1, 0], [0, 0.01, -1.78]]}, {"site": "S5", "mean": -1.75, "tensor": [[-1.82, 0, 0], [0, -1.84, -0.66], [0, -0.35, -1.58]]}]}, "structure": {"cell": {"a": 10.455, "b": 10.455, "c": 14.838, "beta": 100.17}, "sites": [["K", "8f", 0.0358, 0.1875, 0.3899], ["K", "8f", 0.2152, 0.4383, 0.1107], ["Ga", "8f", 0.1018, 0.189, 0.6632], ["Ga", "8f", 0.1451, 0.4359, 0.8372], ["S", "4e", 0, 0.4328, 0.25], ["S", "4e", 0, 0.9425, 0.25], ["S", "8f", 0.045, 0.3125, 0.932], ["S", "8f", 0.2055, 0.0628, 0.5715], ["S", "8f", 0.2451, 0.1878, 0.2495]], "relaxed_in": "r²SCAN", "starting_structure": "a calculated one from the Materials Project"}, "ground_state": {"method": "r²SCAN", "program": "dft", "energy_above_hull_meV_per_atom": 0, "magnetic_order": "none"}, "notes_on_the_results": {"notes": ["Those differ slightly, which adds to the error of any difference between the runs, and can by itself fail a check.", "The field's k-mesh was a little too coarse. So HSE06's response is corrected by two thirds of the change that r²SCAN shows from that mesh to a converged one, since HSE06's electronic permittivity changed by about that share in our tests. Uncorrected, the mean electronic permittivity is 3.81.", "The remaining notes are on the crystal's structure and ground state.", "Learned potentials relaxed some other structures of this formula and put them higher, and DFT didn't calculate them, so one may still be lower."]}, "run_times": {"this_property": ["HSE06 single point (32 atoms, 4 k-points): 12 s on 16 vCPUs (AMD EPYC).", "HSE06 DFPT permittivity and Born charges with their ground state (32 atoms, 4 k-points): 12 min on 32 vCPUs (Intel Xeon).", "r²SCAN DFPT permittivity and Born charges with their ground state (32 atoms, 4 k-points): 1.8 min on 16 vCPUs (AMD EPYC).", "r²SCAN DFPT permittivity and Born charges with their ground state (32 atoms, 16 k-points, further k-points of its own for the field's response): 36 s on 16 vCPUs (AMD EPYC).", "Together these used 6.9 vCPU-hours."]}}